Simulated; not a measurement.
{"formula": "Cs2PtF6", "space_group": "P-3m1", "property": "elastic stiffness", "method": {"name": "r²SCAN, from the stresses under strains of about 1% with the atoms relaxed, at 0 K", "program": "dft", "known_error": "In our tests of r²SCAN on semiconductors and insulators without moments, the bulk modulus was typically 6% from the measured one (167 crystals), and the shear modulus 4%, mostly too high (57)."}, "notes": ["The constants are the independent ones, in Voigt's notation, with x along a and y in the plane of a and b.", "The first three moduli are a polycrystal's, as Hill's means of Reuss's and Voigt's bounds, and they give the sound speeds and the Debye temperature. The hydrostatic bulk modulus is a single crystal's, in the limit of zero pressure. The minimum conductivity is Cahill's estimate of what vibrations alone would carry in the same solid fully disordered, at high temperature, and isn't the crystal's.", "An elastically stable crystal can still have unstable vibrations.", "The values leave out spin–orbit coupling.", "The remaining notes are on the crystal's structure and ground state.", "In our tests on compounds of Rh, Ir, Pd, Pt or Au with oxygen or a halogen, the gap in r²SCAN was typically 30 to 50% narrower than HSE06's, which may itself be too wide.", "With spin–orbit coupling a gap in r²SCAN is usually too narrow, so it needn't be nearer the real one than the gap without."], "values": {"bulk_modulus_GPa": 24.9, "shear_modulus_GPa": 11.8, "young_modulus_GPa": 30.5, "poisson_ratio": 0.3, "elastically_stable": true, "elastic_constants_GPa": {"C11": 47.4, "C12": 20.0, "C13": 16.2, "C33": 30.8, "C44": 11.7, "C14": -3.6}, "density_g_per_cm3": 5.67, "hydrostatic_bulk_modulus_GPa": 24.1, "bulk_modulus_bounds_GPa": [24.1, 25.6], "shear_modulus_bounds_GPa": [11.2, 12.3], "universal_anisotropy_index": 0.53, "bulk_over_shear_modulus": 2.11, "young_moduli_along_x_y_z_GPa": [33.6, 33.6, 23.0], "linear_compressibilities_along_x_y_z_per_TPa": [9.41, 9.41, 22.6], "longitudinal_sound_speed_km_per_s": 2.67, "transverse_sound_speed_km_per_s": 1.44, "mean_sound_speed_km_per_s": 1.61, "debye_temperature_K": 180, "minimum_lattice_thermal_conductivity_W_per_m_K": 0.44}, "structure": {"cell": {"a": 6.231, "c": 5.009}, "sites": [["Cs", "2d", "1/3", "2/3", 0.2944], ["Pt", "1a", 0, 0, 0], ["F", "6i", 0.1512, 0.8488, 0.7865]], "relaxed_in": "r²SCAN", "starting_structure": "a calculated one from the Materials Project"}, "ground_state": {"method": "r²SCAN", "program": "dft", "energy_above_hull_meV_per_atom": 0, "magnetic_order": "none"}, "run_times": {"this_property": ["r²SCAN relaxation in a fixed cell for the elastic constants, 4 runs (9 atoms, 150 k-points): from 7 s (4 steps) to 8 s (3 steps) on 16 vCPUs (AMD EPYC), summing to 31 s.", "r²SCAN relaxation in a fixed cell for the elastic constants (9 atoms, 150 k-points, 2 steps): 10 s on 4 vCPUs (AMD EPYC).", "Together these used 8.9 vCPU-minutes."]}}